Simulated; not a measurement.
{"formula": "Fe3B2", "space_group": "Immm", "property": "band gap", "method": {"name": "HSE06, without phonons or spin–orbit coupling", "program": "dft", "known_error": "In our tests HSE06 closed several narrow gaps, of up to 0.3 eV, and an optical one of 0.75 eV. A zero can also be false where the real crystal has a lower symmetry."}, "notes": ["The remaining notes are on the crystal's structure and ground state.", "r²SCAN puts the magnetic metals Cr, Fe and Co too low in energy beside many of their compounds, so one that has been made can seem unstable, most of all where that element is among its competing phases.", "r²SCAN can give a metal moments that are too large, or that the real one lacks, and can choose the wrong order."], "caution": "The crystal's structure or ground state is in some doubt; see the notes after the results.", "structure": {"cell": {"a": 3.021, "b": 4.556, "c": 6.507}, "sites": [["Fe", "2a", 0, 0, 0], ["Fe", "4j", 0.5, 0, 0.2933], ["B", "4h", 0, 0.1898, 0.5]], "relaxed_in": "r²SCAN", "starting_structure": "a calculated one from the Alexandria database"}, "values": {"band_gap_eV": 0.0}, "ground_state": {"method": "r²SCAN", "program": "dft", "energy_above_hull_meV_per_atom": 85, "band_gap_eV": 0.0, "magnetic_order": "ferromagnetic"}, "notes_on_the_results": {"notes": ["Neither spin has a gap at the Fermi level in HSE06.", "The remaining notes are on the crystal's structure and ground state.", "The crystal lies 85 meV per atom above another structure of this formula, one from OQMD in space group P4/mbm."]}, "run_times": {"this_property": ["HSE06 single point with band energies (5 atoms, 360 k-points, bands at 10 k-points, spin-polarised): 24 s on 16 vCPUs (Intel Xeon).", "HSE06 single point (5 atoms, 360 k-points, spin-polarised): 17 s on 16 vCPUs (Intel Xeon).", "Together these used 11 vCPU-minutes."]}}